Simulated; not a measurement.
{"material": "amorphous In₅₃Ga₂₇Zn₂₀ oxide", "family": "amorphous oxide semiconductors", "design": {"base": "In", "second": "Zn", "second_percent": 20, "third": "Ga", "third_percent": 27, "fourth": null, "fourth_percent": 0}, "nominal_atomic_percent": {"Ga": 11.25, "In": 22.08, "O": 58.33, "Zn": 8.33}, "method": "One cell of this glass, which learned potentials quenched from the melt and DFT then relaxed. One cell's values scatter about the glass's. Springs kept the hot anions from pairing. So fast a quench leaves more disorder than a real glass has, and the composition may really crystallise or unmix. VASP then calculated the cells in r²SCAN+rVV10 at one k-point, without spin. A cell counts as relaxed if no force is over 0.15 eV/Å. A learned potential proposes how the ions follow a strain or a field, and directions in which it slides are pinned. That can leave one cell's modulus a fifth too high. The moduli are Voigt's averages, an upper bound. Neighbours are counted within 1.32 times the cation's usual distance to its three nearest anions, and their means are over the cations. The mean bond length averages each kind of bond's median. The formation energy is from the elements' crystals and molecules, whose runs had their own cutoff and k-meshes, with no correction. The electrons' responses are plain r²SCAN's. ε∞ is from our DFT code, by perturbation theory on a 3×3×3 mesh, with the cells as VASP had relaxed them. The ions' part of κ is VASP's, with Born charges from a finite field at one k-point. The spectrum is VASP's, of independent electrons on a 3×3×3 mesh, with the empty bands raised by HSE06's shift. Tauc's line is fitted where α is 30,000 to 200,000 per cm, and no gap is given where it ends well below the cells' lowest transitions. The index is at 633 nm, from our DFT code's ε∞, with that spectrum's dispersion.", "check_against_measurements": {"summary": "Against measurements on dense films and bulk glasses of oxides and oxynitrides, this method's mean error, and its root-mean-square error in a change, were: density 1% low and 5% (45 cases); Young's modulus 18% low and 21% (29 cases); index 1% high and 3% (34 cases); dielectric constant κ 3% low and 37% (76 cases); Tauc gap 13% low and 23% (31 cases, and 1 with no value). Over amorphous materials of all sorts, they were 1% high and 2% for 50 bond lengths, and 1% high and 13% for 53 coordination numbers. No formation energy or thermal conductivity was compared. Those cases had ε∞ from VASP's finite field at one k-point, so the index and κ with our DFT code's ε∞ haven't been compared with measurements.", "properties": {"density": {"bar": "met", "least_change_taken_as_resolved": "12%"}, "Young's modulus": {"bar": "missed, with an error in a change of 21% (23% among films), against a bar of 11% and 64% for predicting no change", "least_change_taken_as_resolved": "26%"}, "refractive index": {"bar": "missed, with an error in a change of 4.1% among films, against a bar of 3.5% and 19% for predicting no change", "least_change_taken_as_resolved": "7%"}, "dielectric constant κ": {"bar": "missed, with an error in a change of 37% (45% among films), against a bar of 15% and 90% for predicting no change", "least_change_taken_as_resolved": "57%"}, "mean bond length": {"bar": "missed, with an error in a change of 2.7% among films, against a bar of 2% and 22% for predicting no change", "least_change_taken_as_resolved": "4%"}, "mean coordination number": {"bar": "missed, with an error in a change of 13% (15% among films), against a bar of 10% and 69% for predicting no change", "least_change_taken_as_resolved": "17%"}}}, "atoms_in_the_cell": {"Ga": 11, "In": 23, "O": 59, "Zn": 8}, "density_g_per_cm3": 6.243, "youngs_modulus_gpa": 120.378, "mean_coordination": 5.214, "mean_bond_length_angstrom": 2.076, "formation_energy_ev_per_atom": -1.801, "static_dielectric_constant": 14.718, "refractive_index": 2.114, "bulk_modulus_gpa": 116.139, "shear_modulus_gpa": 45.348, "electronic_dielectric_constant": 4.226, "hse06_gap_between_levels_at_gamma_ev": 2.349, "failures": [], "structure_from_the_learned_potential": {"cubic_cell_side_angstrom": 10.928, "positions_angstrom": {"Ga": [[0.971, 2.863, 6.311], [3.916, 4.422, 6.91], [5.469, 0.313, 9.087], [10.208, 5.112, 6.749], [6.509, 5.641, 7.916], [6.38, 6.238, 0.685], [1.435, 5.592, 4.131], [8.115, 7.304, 6.024], [7.564, 9.947, 4.622], [1.408, 9.761, 2.685], [10.222, 8.016, 8.194]], "In": [[0.92, 3.842, 9.444], [8.805, 1.985, 4.098], [4.777, 5.978, 4.258], [2.59, 1.218, 8.677], [6.748, 3.545, 2.127], [9.617, 8.586, 0.698], [4.583, 9.643, 3.749], [3.159, 1.097, 0.739], [8.953, 5.348, 10.004], [3.758, 6.215, 9.853], [3.78, 8.956, 0.655], [6.895, 8.468, 9.768], [9.775, 4.473, 1.993], [6.677, 0.385, 1.387], [10.396, 8.773, 4.546], [3.888, 2.771, 3.961], [2.221, 7.546, 6.461], [5.787, 3.274, 9.822], [8.424, 2.497, 7.724], [5.133, 8.694, 6.793], [5.691, 1.335, 6.232], [2.637, 0.239, 5.735], [10.751, 1.475, 0.637]], "O": [[2.98, 8.831, 2.619], [0.973, 8.635, 7.844], [2.25, 3.47, 7.766], [8.587, 5.528, 6.031], [10.312, 2.361, 2.463], [10.223, 6.643, 0.196], [8.384, 4.033, 3.518], [9.213, 10.698, 4.749], [1.418, 0.499, 1.866], [3.157, 5.742, 5.828], [4.634, 10.677, 1.494], [5.88, 6.449, 2.472], [4.352, 2.908, 6.027], [5.589, 4.013, 3.764], [4.34, 1.654, 9.932], [10.799, 8.782, 2.428], [8.253, 8.11, 4.346], [6.637, 9.808, 3.024], [3.638, 2.678, 1.918], [1.204, 0.957, 7.107], [2.302, 7.642, 10.827], [2.835, 10.371, 10.149], [5.397, 7.922, 4.763], [6.77, 2.342, 0.451], [7.62, 8.03, 0.902], [7.069, 6.366, 9.694], [4.331, 0.662, 4.481], [9.526, 10.775, 0.46], [10.422, 3.494, 7.72], [10.203, 3.694, 10.807], [0.515, 5.525, 2.495], [0.927, 7.266, 4.856], [3.533, 7.518, 8.149], [5.116, 7.573, 10.842], [6.432, 1.716, 8.292], [9.552, 8.379, 6.518], [9.102, 8.783, 9.445], [6.433, 10.287, 5.983], [2.221, 4.958, 10.708], [10.438, 2.016, 5.369], [4.797, 4.821, 8.548], [7.526, 2.431, 5.822], [0.593, 4.626, 5.54], [6.862, 7.461, 7.355], [9.329, 0.708, 8.086], [7.905, 5.01, 0.976], [4.076, 0.438, 7.446], [1.456, 1.949, 10.316], [5.827, 5.229, 6.208], [3.328, 9.191, 5.737], [1.021, 10.393, 4.42], [2.038, 2.24, 4.799], [7.115, 1.553, 3.021], [7.6, 4.184, 8.652], [10.276, 6.136, 8.323], [3.054, 5.127, 3.272], [5.07, 4.828, 0.314], [6.892, 10.628, 10.35], [5.463, 9.464, 8.669]], "Zn": [[10.258, 0.378, 6.453], [7.163, 4.282, 5.126], [2.29, 8.812, 9.181], [8.736, 10.792, 9.613], [1.106, 6.377, 0.8], [0.694, 1.475, 3.663], [3.379, 4.494, 1.404], [7.041, 7.882, 2.8]]}}, "structure_relaxed_by_dft": {"cubic_cell_side_angstrom": 10.905, "positions_angstrom": {"Ga": [[0.973, 2.846, 6.311], [3.898, 4.426, 6.889], [5.459, 0.315, 9.063], [10.195, 5.105, 6.752], [6.504, 5.633, 7.896], [6.355, 6.224, 0.683], [1.44, 5.57, 4.136], [8.088, 7.3, 6.026], [7.555, 9.931, 4.605], [1.404, 9.73, 2.672], [10.212, 8.007, 8.19]], "In": [[0.913, 3.838, 9.431], [8.805, 1.996, 4.089], [4.77, 5.977, 4.248], [2.586, 1.22, 8.656], [6.731, 3.513, 2.113], [9.579, 8.559, 0.702], [4.588, 9.626, 3.719], [3.159, 1.085, 0.733], [8.927, 5.319, 9.988], [3.735, 6.186, 9.826], [3.781, 8.929, 0.651], [6.863, 8.444, 9.723], [9.748, 4.495, 1.982], [6.717, 0.358, 1.371], [10.37, 8.753, 4.535], [3.874, 2.783, 3.945], [2.195, 7.543, 6.445], [5.78, 3.264, 9.793], [8.414, 2.489, 7.687], [5.112, 8.69, 6.773], [5.683, 1.338, 6.204], [2.635, 0.236, 5.712], [10.712, 1.489, 0.642]], "O": [[2.981, 8.794, 2.615], [0.973, 8.659, 7.822], [2.258, 3.47, 7.753], [8.548, 5.514, 6.075], [10.303, 2.377, 2.471], [10.17, 6.593, 0.248], [8.373, 4.045, 3.512], [9.212, 10.675, 4.721], [1.41, 0.495, 1.852], [3.132, 5.746, 5.796], [4.647, 10.648, 1.486], [5.808, 6.472, 2.456], [4.361, 2.919, 6.004], [5.584, 4.01, 3.74], [4.33, 1.657, 9.904], [10.769, 8.746, 2.414], [8.248, 8.078, 4.332], [6.64, 9.784, 3.001], [3.624, 2.665, 1.908], [1.201, 0.946, 7.1], [2.286, 7.625, 10.809], [2.821, 10.354, 10.14], [5.407, 7.918, 4.754], [6.768, 2.313, 0.432], [7.586, 8.0, 0.898], [7.061, 6.348, 9.671], [4.336, 0.668, 4.453], [9.465, 10.765, 0.5], [10.404, 3.484, 7.728], [10.168, 3.669, 10.794], [0.527, 5.506, 2.5], [0.902, 7.245, 4.851], [3.506, 7.474, 8.122], [5.096, 7.545, 10.793], [6.429, 1.716, 8.259], [9.536, 8.368, 6.512], [9.088, 8.757, 9.449], [6.431, 10.268, 5.984], [2.203, 4.944, 10.686], [10.406, 2.019, 5.382], [4.793, 4.81, 8.524], [7.51, 2.435, 5.794], [0.59, 4.607, 5.537], [6.84, 7.479, 7.366], [9.307, 0.698, 8.057], [7.863, 4.987, 0.973], [4.066, 0.445, 7.408], [1.437, 1.945, 10.288], [5.811, 5.26, 6.177], [3.314, 9.165, 5.708], [1.019, 10.37, 4.411], [2.041, 2.229, 4.796], [7.129, 1.539, 3.006], [7.592, 4.167, 8.636], [10.294, 6.124, 8.333], [3.055, 5.089, 3.268], [5.049, 4.802, 0.307], [6.879, 10.581, 10.307], [5.382, 9.433, 8.667]], "Zn": [[10.251, 0.35, 6.437], [7.143, 4.288, 5.104], [2.305, 8.797, 9.154], [8.728, 10.773, 9.596], [1.1, 6.376, 0.821], [0.708, 1.477, 3.642], [3.362, 4.487, 1.399], [7.035, 7.848, 2.798]]}}, "run_times": ["r²SCAN response to a field in our DFT code, 4 runs (96 to 101 atoms): 26 to 32 s each on one H100."]}